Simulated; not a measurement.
{"formula": "K3ScMo3O12", "space_group": "Pca2_1", "property": "band gap", "method": {"name": "HSE06, without phonons or spin–orbit coupling, but for the values that name the coupling", "program": "dft"}, "notes": ["Coordinates of k are in the reciprocal axes of the conventional cell."], "caution": "The crystal's structure or ground state is in some doubt; see the notes after the results.", "structure": {"cell": {"a": 10.895, "b": 9.346, "c": 13.682}, "sites": [["K", "4a", 0.0176, 0.0278, 0], ["K", "4a", 0.2237, 0.6815, 0.0143], ["K", "4a", 0.2294, 0.0451, 0.7173], ["Sc", "4a", 0.2615, 0.4342, 0.2658], ["Mo", "4a", 0.0378, 0.7534, 0.7534], ["Mo", "4a", 0.0581, 0.7516, 0.2661], ["Mo", "4a", 0.1695, 0.3166, 0.5129], ["O", "4a", 0.0158, 0.2761, 0.4955], ["O", "4a", 0.0783, 0.8813, 0.1751], ["O", "4a", 0.0692, 0.8998, 0.8279], ["O", "4a", 0.1266, 0.8129, 0.3733], ["O", "4a", 0.1257, 0.2752, 0.2461], ["O", "4a", 0.1034, 0.2745, 0.7859], ["O", "4a", 0.1165, 0.5994, 0.7982], ["O", "4a", 0.0971, 0.7992, 0.6386], ["O", "4a", 0.1317, 0.5905, 0.2276], ["O", "4a", 0.1876, 0.4266, 0.619], ["O", "4a", 0.2242, 0.4249, 0.4139], ["O", "4a", 0.2488, 0.155, 0.5265]], "relaxed_in": "r²SCAN", "starting_structure": "a measured one from the Crystallography Open Database"}, "values": {"band_gap_eV": 5.55, "gap_type": "indirect, but nearly direct", "valence_top_at": "Γ", "conduction_bottom_at": "zone-boundary point k = (0, 0.5, 0)", "least_direct_gap_eV": 5.58, "least_direct_gap_at": "zone-boundary point k = (0, 0.5, 0)", "band_gap_with_spin_orbit_eV": 5.55}, "ground_state": {"method": "r²SCAN", "program": "dft", "energy_above_hull_meV_per_atom": 1, "band_gap_eV": 4.44, "magnetic_order": "none"}, "notes_on_the_results": {"notes": ["Spin–orbit coupling doesn't change the gap in r²SCAN on this structure, and so is taken not to change HSE06's.", "The remaining notes are on the crystal's structure and ground state.", "The crystal's relaxation moved far from the starting structure."], "on_the_method": {"known_error": "In our tests on 35 oxides of early transition metals to which it gave over 4 eV, HSE06's gap was always wider than the measured one, mostly an edge of absorption, by 1.0 eV on average."}}, "run_times": {"this_property": ["HSE06 single point with band energies (76 atoms, 4 k-points, bands at 6 k-points): 2.6 min on 32 vCPUs (Intel Xeon).", "r²SCAN+SOC single point with band energies (76 atoms, 8 k-points, with a search for the band edges over many further k-points): 25 min on 16 vCPUs (Intel Xeon).", "Together these used 8.1 vCPU-hours.", "Of these, the runs added for a study of the band edges with spin–orbit coupling (methods run: r²SCAN+SOC) used 6.7 vCPU-hours.", "A calculation may also rest on runs that weren't added for it."]}}